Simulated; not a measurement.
{"formula": "Zr4NiCu", "space_group": "Cmmm", "property": "electric field gradients and quadrupole couplings", "method": {"name": "r²SCAN", "program": "our DFT code", "known_error": "In our tests on 74 crystals, none a known magnet or with a U, 83 quadrupole couplings lay typically 10% from the measured ones, but small ones can be far off, and in four salts with nearly degenerate d orbitals Fe's Mössbauer splittings were mostly 1.6 to 3 times too large."}, "notes": ["The gradients are for atoms at rest. Vzz is the tensor's principal value of largest size. A coupling is the size of eQVzz/h, for the isotope's tabulated quadrupole moment Q (Stone, IAEA, INDC(NDS)-0833, 2021). A site's number counts its element's sites in the structure's order.", "The gradient at Ni is less sure than the known error says. In our repeats of gradients over 0.3 × 10²¹ V/m² that passed our other checks, our DFT code's and VASP's sizes differed by over a quarter at 17 of 48 sites of Ni and 12 of 44 of Ir, against 4% of all others.", "The gradients are those of the magnetic state, whose order, uneven filling of the orbitals or slight distortion can give a site a gradient or an asymmetry that the structure's symmetry forbids. Where it makes a site's atoms differ, the largest is given. An NQR line leaves out the hyperfine field of that order, which would split it.", "The remaining notes are on the crystal's structure and ground state.", "r²SCAN can give a metal moments that are too large, or that the real one lacks, and can choose the wrong order."], "caution": "Some of these results are doubtful; see the notes after them.", "structure": {"cell": {"a": 4.543, "b": 10.995, "c": 4.545}, "sites": [["Zr", "4i", 0, 0.3481, 0], ["Zr", "4j", 0, 0.1524, 0.5], ["Ni", "2a", 0, 0, 0], ["Cu", "2c", 0.5, 0, 0.5]], "relaxed_in": "r²SCAN", "starting_structure": "a calculated one from the Open Quantum Materials Database"}, "values": {"sites": {"Zr1": {"Vzz_1e21_V_per_m2": -0.23, "asymmetry": 0.74, "isotope": "91Zr", "quadrupole_coupling_size_MHz": 0.978, "highest_NQR_line_MHz": 0.27}, "Zr2": {"Vzz_1e21_V_per_m2": -0.26, "asymmetry": 0.11, "isotope": "91Zr", "quadrupole_coupling_size_MHz": 1.12, "highest_NQR_line_MHz": 0.336}, "Ni": {"Vzz_1e21_V_per_m2": -0.58, "asymmetry": 0.08, "isotope": "61Ni", "quadrupole_coupling_size_MHz": 2.27, "highest_NQR_line_MHz": 1.14}, "Cu": {"Vzz_1e21_V_per_m2": -3.65, "asymmetry": 0.11, "Vzz_axis": "along b", "isotope": "63Cu", "quadrupole_coupling_size_MHz": 19.4, "highest_NQR_line_MHz": 9.73}}}, "ground_state": {"method": "r²SCAN", "program": "our DFT code", "energy_above_hull_meV_per_atom": 37, "magnetic_order": "antiferromagnetic"}, "notes_on_the_results": {"notes": ["By Löwdin's projections, Cu's d orbitals hold 9.67 electrons, and dxy + dx²−y² − (dxz + dyz)/2 − dz² is −0.02, with z along the axis of Vzz. These counts move charge from anions to cations, so they compare only between sites with like neighbours, and to about 0.03 electron. A positive imbalance makes Vzz more positive, but uneven p orbitals, which aren't counted, often outweigh it.", "At Zr1, Zr2 and Ni, a coarser mesh of k-points may change the gradient by up to a quarter, or by 0.04 × 10²¹ V/m² where it is small.", "The remaining notes are on the crystal's structure and ground state.", "Another structure of this formula, one from Alexandria in space group P4/mcc, lies 30 meV per atom below the crystal."]}, "run_times": {"this_property": ["Our DFT code, r²SCAN single point with electric field gradients, 2 runs (12 atoms, spin-polarised): 19 s (432 k-points) and 48 s (800 k-points) on 16 vCPUs.", "Our DFT code, r²SCAN single point (12 atoms, 432 k-points, spin-polarised): 32 s on 16 vCPUs (Intel Xeon).", "Together these used 26 vCPU-minutes."]}}